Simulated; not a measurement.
{"formula": "Ba2MnPd3Sb4", "space_group": "P-4m2", "property": "Mössbauer parameters", "of": {"nucleus": "121Sb"}, "method": {"name": "r²SCAN+rVV10", "program": "dft", "known_error": "In our tests its isomer shifts missed 16 measured ones by 0.5 mm/s on average, and its quadrupole couplings missed 83 measured ones of various elements, three of them Sb's, by 10% in the median."}, "notes": ["The parameters are for atoms at rest. Velocities are for the γ ray of 37.13 keV. The coupling is eQVzz, for the ground level's tabulated quadrupole moment Q of −543 mb (Stone, IAEA, INDC(NDS)-0833, 2021). A site's number counts its element's sites in the structure's order.", "The hyperfine field rests on the calculated magnetic order, leaves out its orbital and dipolar parts, and isn't given as a value. At Sb in Pd₂MnSb it was 15% too large (Phys. Rev. C 13, OSTI 7362589).", "The isomer shift is against InSb, from the density at the nucleus by a straight line that is fitted to the measured shifts of 16 sites. In our tests that line put InSb itself at +0.47 mm/s, and not at zero. How well it ranks similar crystals hasn't been tested.", "Spin–orbit coupling is left out, which can move the gradients at and beside Sb. In our tests it moved some heavy elements' by next to nothing, and Bi's in Bi₂Se₃ by over half.", "The gradients are those of the magnetic state, whose order, uneven filling of the orbitals or slight distortion can give a site a gradient or an asymmetry that the structure's symmetry forbids.", "The remaining notes are on the crystal's structure and ground state.", "r²SCAN+rVV10 can give a metal moments that are too large, or that the real one lacks, and can choose the wrong order."], "caution": "The crystal's structure or ground state is in some doubt; see the notes after the results.", "structure": {"cell": {"a": 4.713, "c": 11.041}, "sites": [["Ba", "2g", 0, 0.5, 0.2501], ["Mn", "1a", 0, 0, 0], ["Pd", "1b", 0.5, 0.5, 0], ["Pd", "2g", 0, 0.5, 0.6214], ["Sb", "1c", 0.5, 0.5, 0.5], ["Sb", "1d", 0, 0, 0.5], ["Sb", "2g", 0, 0.5, 0.8694]], "relaxed_in": "r²SCAN+rVV10", "starting_structure": "a calculated one from the Alexandria database"}, "values": {"sites": {"Sb1": {"isomer_shift_mm_per_s": -0.64, "quadrupole_coupling_mm_per_s": 10.52, "Vzz_1e21_V_per_m2": -24.0, "asymmetry": 0, "Vzz_axis": "along c", "contact_hyperfine_field_T": null}, "Sb2": {"isomer_shift_mm_per_s": -0.58, "quadrupole_coupling_mm_per_s": 10.62, "Vzz_1e21_V_per_m2": -24.2, "asymmetry": 0, "Vzz_axis": "along c", "contact_hyperfine_field_T": null}, "Sb3": {"isomer_shift_mm_per_s": 1.42, "quadrupole_coupling_mm_per_s": 3.25, "Vzz_1e21_V_per_m2": -7.42, "asymmetry": 0.31, "Vzz_axis": "at right angles to c", "contact_hyperfine_field_T": null}}, "mean_isomer_shift_mm_per_s": 0.4}, "ground_state": {"method": "r²SCAN+rVV10", "program": "dft", "energy_above_hull_meV_per_atom": 0, "magnetic_order": "antiferromagnetic", "kind_of_order_is_decided_in_this_method": false}, "notes_on_the_results": {"notes": ["At Sb1 the calculation gives a contact hyperfine field of zero.", "At Sb2 the calculation gives a contact hyperfine field of zero.", "At Sb3 the calculation gives a contact hyperfine field of size 6.7 T.", "By Löwdin's projections, Sb1's valence shell holds 1.62 s and 3.35 p electrons, of which the p orbital along the axis of Vzz holds 1.28 electrons, and the two across it 1.04 each on average; Sb2's valence shell holds 1.62 s and 3.35 p electrons, of which the p orbital along the axis of Vzz holds 1.28 electrons, and the two across it 1.04 each on average; Sb3's valence shell holds 1.56 s and 3.84 p electrons, of which the p orbital along the axis of Vzz holds 1.33 electrons, and the two across it 1.25 each on average. These counts move charge from anions to cations, so they compare only between sites with like neighbours, and to about 0.03 electron. In our tests such counts followed large changes of a gradient, but not always those of about 10%. In a few test crystals an s electron was worth about −19 mm/s of shift, and a p electron +1.", "The remaining notes are on the crystal's structure and ground state.", "The magnetic order is undecided, since the lowest states are too close to rank with confidence."]}, "run_times": {"this_property": ["r²SCAN+rVV10 single point with electric field gradients, 2 runs (20 atoms, spin-polarised): 79 s (256 k-points) and 2.4 min (392 k-points) on 16 vCPUs (AMD EPYC).", "r²SCAN+rVV10 single point (20 atoms, 256 k-points, spin-polarised): 2.0 min on 16 vCPUs (AMD EPYC).", "Together these used 91 vCPU-minutes."]}}